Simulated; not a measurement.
{"formula": "Y12Fe6Ga", "space_group": "Im-3", "property": "magnetocrystalline anisotropy and orbital moments", "method": {"name": "r²SCAN with spin–orbit coupling, by second variation with a local stand-in for r²SCAN's exchange–correlation kernel in the spins' response", "program": "dft", "known_error": "We haven't tested its orbital moments against measurements."}, "notes": ["Orbital moments are means over a site's atoms, within atomic spheres, in second variation, and positive where parallel to the atom's spin.", "The finest k-mesh has 125 points, with 250 empty bands and a smearing of 0.1 eV.", "The remaining notes are on the crystal's structure and ground state.", "r²SCAN puts the magnetic metals Cr, Fe and Co too low in energy beside many of their compounds, so one that has been made can seem unstable, most of all where that element is among its competing phases.", "r²SCAN can give a metal moments that are too large, or that the real one lacks, and can choose the wrong order."], "structure": {"cell": {"a": 9.782}, "sites": [["Y", "24g", 0, 0.1925, 0.2941], ["Fe", "12e", 0.112, 0, 0.5], ["Ga", "2a", 0, 0, 0]], "relaxed_in": "r²SCAN", "starting_structure": "a calculated one from the Alexandria database"}, "values": {"anisotropy_constant_MJ_per_m3": null, "spin_magnetisation_T": 0.22, "orbital_moments_μB": {"spins along a": {"Y": -0.003, "Fe": 0.04}}}, "ground_state": {"method": "r²SCAN", "program": "dft", "energy_above_hull_meV_per_atom": 101, "magnetic_order": "ferromagnetic"}, "notes_on_the_results": {"notes": ["Spin–orbit coupling is added to the collinear state by second variation. In r²SCAN the spin moments within atomic spheres are Y −0.14, Fe 2.26, Ga 0.03 μB.", "The crystal and its order are cubic, so to second order in the coupling no direction is favoured. The fourth-order constant that is left isn't calculated. In a metal it is usually some hundredths of a MJ/m³, but can be much more where an atom has a large orbital moment."]}, "run_times": {"this_property": ["r²SCAN single point with force-theorem magnetic anisotropy (19 atoms, 5×5×5 k-mesh, spin-polarised): 51 s on 16 vCPUs (AMD EPYC)."]}}